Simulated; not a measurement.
{"formula": "Cs2RbV3F12", "space_group": "P-1", "property": "magnetic ordering temperature, exchange couplings and magnons", "method": {"name": "r²SCAN+U (U = 1 eV on V) fit to collinear orders' energies, with a classical Monte Carlo", "program": "The DFT code and UppASD 6.0.2", "known_error": "On oxides and fluorides with a U it was mostly too low, and came within a quarter of the measured ordering temperature for 7 of 9 in our first test but only 1 of 11 in a second, where it gave 0.1 to 2 times the measured one, and it was far too high for a ferromagnetic iodide."}, "notes": ["These values belong to the calculated collinear order, which may well not be the real one, and another order would have others.", "The couplings are from the energies of collinear orders, with the relaxed crystal held. 25 runs were made, in cells of up to 36 atoms. The k-meshes have 18 to 27 points.", "The Curie–Weiss temperature is much rougher than an ordering temperature, and can have the wrong sign where couplings compete.", "A coupling's neighbours are the number of such pairs that an atom of its first site has, on average.", "With the same couplings, quantum spins S would have mean-field and Curie–Weiss temperatures (S + 1)/S times as large as these classical ones.", "With a U the couplings and magnons may still be too strong. Classical spins order too low, which can hide that in the temperature.", "An element's sites are numbered as they come in the structure.", "The remaining notes are on the crystal's structure and ground state.", "The crystal's structure is within 0.1 Å of space group C2/m.", "In our tests on five chlorides and bromides, the gap in r²SCAN with a U was up to 1.5 eV too narrow. We have tested no fluoride, whose gap may be several eV too narrow.", "r²SCAN+U can choose the wrong magnetic order, or give one to a crystal that really has none.", "With a U, an order of the d orbitals can distort a crystal far more than it really does."], "caution": "Some of these results are doubtful; see the notes after them.", "structure": {"cell": {"a": 7.452, "b": 7.494, "c": 7.495, "alpha": 60.28, "beta": 62.68, "gamma": 62.72}, "sites": [["Cs", "2i", 0.1518, 0.6327, 0.6281], ["Rb", "1a", 0, 0, 0], ["V", "1d", 0.5, 0, 0], ["V", "1e", 0.5, 0.5, 0], ["V", "1f", 0.5, 0, 0.5], ["F", "2i", 0.2077, 0.0528, 0.5698], ["F", "2i", 0.208, 0.5693, 0.0521], ["F", "2i", 0.2128, 0.1164, 0.1272], ["F", "2i", 0.4375, 0.1024, 0.7328], ["F", "2i", 0.4401, 0.7218, 0.1016], ["F", "2i", 0.4749, 0.2974, 0.3074]], "relaxed_in": "r²SCAN+U (U = 1 eV on V)", "starting_structure": "a calculated one from the Alexandria database"}, "values": {"curie_temperature_K": 8.3, "mean_field_temperature_K": 20, "curie_weiss_temperature_K": 19, "model_keeps_the_order": true, "magnon_bandwidth_meV": 11, "spin_wave_stiffness_meV_Å2": 5.5, "exchange_stiffness_pJ_per_m": 0.04, "mean_spins_with_what_they_induce_μB": {"V2": 2.0, "V3": 2.0, "V1": 2.0}, "chief_couplings": [{"pair": "V2–V1", "distance_Å": 3.75, "neighbours": 2, "J_meV": 1.23}, {"pair": "V2–V1", "distance_Å": 6.51, "neighbours": 2, "J_meV": 0.02}, {"pair": "V3–V1", "distance_Å": 3.75, "neighbours": 2, "J_meV": 0.13}, {"pair": "V3–V1", "distance_Å": 6.51, "neighbours": 2, "J_meV": 0.02}, {"pair": "V2–V3", "distance_Å": 3.76, "neighbours": 2, "J_meV": 2.14}, {"pair": "V3–V3", "distance_Å": 7.45, "neighbours": 2, "J_meV": 0.05}, {"pair": "V2–V2", "distance_Å": 7.49, "neighbours": 2, "J_meV": 0.06}, {"pair": "V2–V2", "distance_Å": 7.49, "neighbours": 2, "J_meV": 0.05}, {"pair": "V1–V1", "distance_Å": 7.49, "neighbours": 2, "J_meV": 0.06}]}, "ground_state": {"method": "r²SCAN+U", "program": "dft", "energy_above_hull_meV_per_atom": 0, "magnetic_order": "ferromagnetic", "kind_of_order_is_decided_in_this_method": false}, "notes_on_the_results": {"notes": ["They are fitted to E = −Σ J e·e over pairs of unit vectors, so a positive J favours parallel spins. There are 16 couplings, out to 7.5 Å, which take in those of longer bonds. Of the couplings, 7 are too small to tell from none, and taken as none. The fit has no separate term for 2 bonds within that reach, the shortest at 7.50 Å, so their couplings are either missing or taken in by others. The fit misses the energies by 0.02 meV per spin, where those energies span 4.6 meV per spin.", "All of one atom's couplings add up to: V2 +6.98, V3 +4.67, V1 +2.90 meV.", "In the model this order is stable against every small turn, so no spiral, canting or other order lies lower.", "In one direction its order has next to no stiffness, since its layers or chains are hardly coupled or since couplings cancel, and a lone layer or chain of such spins never quite orders. So the Monte Carlo's figure is only an estimate: the temperature at which the order spreads across the finite sample that was simulated, or across one of its layers. Whether and where the real crystal orders would depend on its anisotropy and on quantum fluctuations, which are left out.", "The magnons are from linear spin-wave theory without anisotropy. Their stiffness is the geometric mean of three principal values that run from 0.60 to 27 meV Å².", "The remaining notes are on the crystal's structure and ground state.", "The crystal's relaxation moved far from the starting structure.", "The crystal's relaxation began in space group R-3m with 18 atoms in the primitive cell, and didn't keep that symmetry.", "The magnetic order is undecided, since an order that lay near or below parallel spins in rougher runs has no final run on this structure."]}, "run_times": {"this_property": ["r²SCAN+U single point, 25 runs (spin-polarised): from 9 s (18 atoms, 3×3×3 k-mesh) to 61 s (36 atoms, 18 k-points) on 16 vCPUs, summing to 13 min.", "UppASD, classical Heisenberg Monte Carlo temperature scan with the model's ground state and spin waves (3 spins and 14 couplings per cell, supercells of some thousands of spins): 21 s on 16 vCPUs (Intel Xeon).", "Together these used 3.5 vCPU-hours."]}}